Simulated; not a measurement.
{"formula": "SmRuGe", "space_group": "P4/nmm", "property": "optical response and colour of a metal", "method": {"name": "r²SCAN", "program": "our DFT code", "known_error": "In our tests on 21 metals, its reflectance near 633 nm missed the measured one by 4 percentage points in the median, but by 19 to 28 in copper, TiN and AuAl₂, and in an earlier test by 38 in VN."}, "notes": ["The spectrum is that of independent particles, without local fields or spin–orbit coupling. The free electrons' damping isn't calculated, but taken as 0.1 eV. The transitions between bands are smeared by 0.1 eV, and their lifetimes, which would smooth peaks and dips, are left out.", "A reflectance is a flat surface's at normal incidence, and the colour is that of its mirror reflection in daylight. They and ε are means over polarisations. The film is free-standing and has that mean ε, and the sunlight is AM1.5G. The sphere is far smaller than the wavelength, and a value for a range is a mean over photon energy. The dip is the lowest clear local minimum from 390 to 750 nm, and its place is only rough.", "The lowest plasmon is taken as the first energy at which ε₁ rises through zero with an ε₂ under 2, or under 5 if that zero is sharp. The strongest peak of energy loss can lie far higher. Over 8 eV ε₁ often grazes zero, so the plasmon can be many eV wide, and another zero could have counted. Its energy hasn't been tested against measurement.", "The remaining notes are on the crystal's structure and ground state.", "A real form can lie above another if it is made at high pressure or temperature. DFT can also misrank two forms, as r²SCAN puts rutile above anatase, and hcp Co above bcc."], "caution": "The crystal's structure or ground state is in some doubt; see the notes after the results.", "values": {"unscreened_plasma_energy_of_free_electrons_eV": 3.17, "polarisation_of_plasmon_and_onset": "none, as they are those of the mean ε", "lowest_plasmon_eV": 15.42, "interband_onset_eV": null, "reflectance_percent": {"450 nm": 45, "550 nm": 46, "633 nm": 42, "650 nm": 42}, "permittivity_at_633_nm": {"ε1": 6.1, "ε2": 14}, "dip_in_reflectance": {"wavelength_nm": 410, "reflectance_percent": 37}, "interband_ε2": {"0.5 eV": 47, "0.75 eV": 24, "1 eV": 22, "1.25 eV": 21, "1.5 eV": 18, "2 eV": 14, "3 eV": 9.0, "5 eV": 9.7}, "colour_CIELAB": {"L*": 73, "a*": -4, "b*": 0, "C*": 4}, "sunlight_absorbed_by_an_opaque_piece_percent": 50, "daylight_through_a_10_nm_film_percent": 27, "width_of_hyperbolic_range_eV": 0.0, "absorption_of_a_small_sphere_in_water_um2_per_um3": {"400 to 700 nm": 16, "700 to 1350 nm": 6.6}, "mean_interband_ε2_from_800_to_2500_nm": 23}, "structure": {"origin_choice": 2, "cell": {"a": 4.298, "c": 6.689}, "sites": [["Sm", "2c", 0.25, 0.25, 0.3099], ["Ru", "2a", 0.75, 0.25, 0], ["Ge", "2c", 0.25, 0.25, 0.8031]], "relaxed_in": "r²SCAN", "starting_structure": "a calculated one from the Materials Project"}, "ground_state": {"method": "r²SCAN", "program": "our DFT code", "energy_above_hull_meV_per_atom": 33, "magnetic_order_without_4f_moments": "none"}, "notes_on_the_results": {"notes": ["Our DFT code found the electrons' ground state again for the spectrum, with its own PAW datasets, at the structure that an earlier build had relaxed. The spectrum's ε₁ includes, at each photon energy, the part from the empty bands above those that are summed, and from the atoms' cores where their datasets allow that.", "The free electrons' plasma energy is 3.17 eV (3.1 across c and 3.2 along c). The mean ε₁ first rises through zero at 0.81 eV, but with an ε₂ of 25 that is too damped to count as a plasmon. The lowest zero that is sharp, or has little loss, is the plasmon at 15.42 eV.", "Up to 8 eV, the mean ε₂ of the transitions between bands has local peaks of 17 at 2.4 eV and 12 at 4.7 eV. It is already over 1 at 0.3 eV, the lowest energy that is looked at, so no onset is given. A clear window, in which it stays under 1 just above the plasmon, is looked for only where the plasmon lies under 5 eV.", "At 633 nm, by axis, ε is 7.5 + 17i across c and 3.3 + 8.2i along c. Depending on the polarisation, it reflects 46% across c and 33% along c, a contrast of 13 points.", "Between 0.5 and 5 eV, a small sphere of it in water absorbs with its most prominent peak at 3.40 eV, where its cross-section for each volume is 32 μm² per μm³ and ε is −0.02 + 7.7i for the polarisation that absorbs most. By 5 eV that cross-section has risen further, to 53. The sphere's plasmon needs ε₁ near −3.5 and a small ε₂.", "From 0.59 eV to 1.81 eV, ε₁ is negative for one polarisation and positive for another, and that is the widest of several such stretches. But to count as hyperbolic it has to be larger in size than ε₂ in both, and no such range is 0.05 eV wide. Within that stretch it comes nearest at 1.48 eV, where ε is 9.0 + 20i across c and −7.7 + 16i along c.", "The 4f electrons of Sm are held in the core, so their absorption is missing.", "ε₁ only grazes zero at the plasmon of 15.42 eV, so a small change in ε₁ would remove that crossing. At energies just above the plasmon it stays under 0.01, and it turns negative again at 15.51 eV. Its widest positive stretch after that is from 16.34 eV to the spectrum's end, at 24.00 eV.", "The remaining notes are on the crystal's structure and ground state.", "The crystal lies 33 meV per atom above another structure of this formula, one from Alexandria in space group I4/mmm.", "Sm is calculated as trivalent, with its 4f electrons held in the core, so their moment and levels are left out. For the structure and ground state, its PAW file is pslibrary's, regenerated with an added f projector that was set by agreement with VASP."]}, "run_times": {"this_property": ["Our DFT code, r²SCAN single point with independent-particle optics (6 atoms, 490 k-points, 57 empty bands, k·p interpolation between 245 of the k-points): 27 s on 16 vCPUs (Intel Xeon)."]}}